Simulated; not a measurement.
{"formula": "C8H12Cl2O4", "space_group": "P2_1/c", "property": "spin–orbit splittings at the band edges", "method": {"name": "r²SCAN with spin–orbit coupling", "program": "dft", "known_error": "In our tests on 11 semiconductors with no atom heavier than tellurium, r²SCAN's split-off energies were typically 5% under the measured ones (in Carrier and Wei, arXiv:cond-mat/0403409), while its gaps are usually too narrow, and its spin splittings have had only one test against measurement (Sakano et al., arXiv:1205.3005)."}, "notes": ["The bands, and so the gap, were made self-consistent with spin–orbit coupling, with no atom moved.", "The crystal has an inversion, which with time reversal keeps every level twofold, so no band's spins are split.", "Coordinates of k are in the reciprocal axes of the conventional cell.", "The remaining notes are on the crystal's structure and ground state.", "In a crystal of molecules, the gap in r²SCAN+rVV10 was typically 35 to 45% narrower than by G₀W₀ in our tests."], "values": {"r²SCAN_gap_without_the_coupling_eV": 5.67, "r²SCAN_gap_with_the_coupling_eV": 5.67, "valence_top_at": "Γ", "conduction_bottom_at": "near k = (0.14, 0.06, 0.25)", "valence_spin_splitting_meV": 0, "valence_spin_splitting_coefficient_α_eV_Å": 0, "conduction_spin_splitting_meV": 0, "conduction_spin_splitting_coefficient_α_eV_Å": 0}, "structure": {"cell": {"a": 7.834, "b": 9.579, "c": 6.912, "beta": 100.99}, "sites": [["C", "4e", 0.0165, 0.0751, 0.4723], ["C", "4e", 0.143, 0.1495, 0.6302], ["C", "4e", 0.3947, 0.5596, 0.7493], ["C", "4e", 0.4395, 0.1301, 0.7779], ["H", "4e", 0.0659, 0.0771, 0.3343], ["H", "4e", 0.105, 0.6343, 0.0539], ["H", "4e", 0.1023, 0.1455, 0.7727], ["H", "4e", 0.163, 0.2582, 0.5922], ["H", "4e", 0.3571, 0.6047, 0.8799], ["H", "4e", 0.413, 0.0524, 0.271], ["O", "4e", 0.3084, 0.0779, 0.648], ["O", "4e", 0.4269, 0.2225, 0.8936], ["Cl", "4e", 0.222, 0.5876, 0.5451]], "relaxed_in": "r²SCAN+rVV10", "starting_structure": "a measured one from the Crystallography Open Database"}, "ground_state": {"method": "r²SCAN+rVV10", "program": "dft", "energy_above_hull_meV_per_atom": 205, "magnetic_order": "none"}, "notes_on_the_results": {"notes": ["Without the coupling, neither edge is a threefold level that lies clear of the other bands, so no split-off energy is given.", "The remaining notes are on the crystal's structure and ground state.", "Its volume ends 9% smaller than in the measured structure from which it began. The calculation leaves out thermal and zero-point expansion."]}, "run_times": {"this_property": ["r²SCAN single point, 2 runs (52 atoms): 6 s (20 k-points) and 12 s (80 k-points) on 16 vCPUs (AMD EPYC).", "r²SCAN single point with band energies, 2 runs (52 atoms, 20 k-points): 8 s (bands at 35 k-points) and 16 s (bands at 65 k-points) on 16 vCPUs (AMD EPYC).", "r²SCAN+SOC single point with band energies (52 atoms, 20 k-points, with a search for the band edges over many further k-points): 19 s on 16 vCPUs (AMD EPYC).", "Together these used 16 vCPU-minutes."]}}